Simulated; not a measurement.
{"formula": "Ba5Y8Ni4O21", "space_group": "I4/m", "property": "orbital make-up of the electronic states", "method": {"name": "r²SCAN+U (U = 2.4 eV on Ni), with Löwdin's projections of the states", "program": "our DFT code", "known_error": "In our tests on eleven compounds of Cr to Ni, VASP's U, which acts on other orbitals than our DFT code's, gave the d states 1 to 9 points more of the valence edge, in one made the lowest empty state another band's, and moved the d states' centre up by up to 0.4 eV and the anion's p down by up to 0.6 in the five where those were compared, while another choice of orbitals often changes a share by 10 to 60% of itself."}, "notes": ["Our DFT code projects the states on free atoms' orbitals, made orthogonal by Löwdin's method, and our own script averages over energy, so counts and shares are approximate.", "A shell's centre is the mean energy of the middle 80% of its filled states, over all its element's atoms, and its marks are the means around their 10% and 90% points. Its count includes its share of the bonds, so a formally empty shell has one too.", "What a shell has below the lowest energy that is counted, as in the 2s bands of N, O and F, is left out, so its count can be short.", "Energies are from the valence-band top, and states are counted down to −12 eV, or −17 for Ba 5p. A shell may have gaps between its marks, so its centre is a mean and needn't be a level. Weight in a distant band can pull a mark far out, and the centre too.", "The U lowers the filled states of the shell that it acts on and raises the empty ones, so these figures depend on its size.", "The shares of the highest filled and the lowest empty state are means over any states that are degenerate with them. Those within 0.3 eV can differ, since a flatter band nearby can outweigh that state.", "The rest of the states lies in shells that aren't named, such as most elements' outer s, or in no orbital, as between the atoms. Most metals' empty p shells aren't projected on, so their neighbours' counts and shares take in part of that weight.", "The empty d shell of Ba is projected on for the shares, and not for the counts.", "The d shells of Ba and Y are wide enough to take in part of the neighbours' states, so their weight in the filled states can be too high.", "These states are calculated without spin–orbit coupling, which would split Ba 5p.", "The remaining notes are on the crystal's structure and ground state.", "In our tests on oxides of divalent Mn or Ni, the gap in r²SCAN with a U was mostly too narrow, by up to 1.8 eV.", "r²SCAN+U can choose the wrong magnetic order, or give one to a crystal that really has none."], "caution": "The crystal's structure or ground state is in some doubt; see the notes after the results.", "structure": {"cell": {"a": 13.708, "c": 5.694}, "sites": [["Ba", "2a", 0, 0, 0], ["Ba", "8h", 0.1377, 0.4624, 0], ["Y", "8h", 0.1667, 0.7502, 0], ["Y", "8h", 0.3562, 0.5882, 0], ["Ni", "8h", 0.0406, 0.2454, 0], ["O", "2b", 0, 0, 0.5], ["O", "8h", 0.0367, 0.6308, 0], ["O", "16i", 0.0476, 0.8213, 0.2486], ["O", "16i", 0.1466, 0.2593, 0.2448]], "relaxed_in": "r²SCAN+U (U = 2.4 eV on Ni)", "starting_structure": "a guess, made by putting other elements into another crystal's structure, and relaxing or resizing it with learned potentials"}, "values": {"filled_shells": {"Ba 5p": {"electrons_per_atom": 5.9, "centre_eV": -11.33, "lower_mark_eV": -11.6, "upper_mark_eV": -10.5}, "Y 4d": {"electrons_per_atom": 1.3, "centre_eV": -2.97, "lower_mark_eV": -4.6, "upper_mark_eV": -1.4}, "Ni 3d": {"electrons_per_atom": 8.2, "centre_eV": -3.03, "lower_mark_eV": -5.1, "upper_mark_eV": -0.8}, "O 2p": {"electrons_per_atom": 5.1, "centre_eV": -2.23, "lower_mark_eV": -4.1, "upper_mark_eV": -0.8}}, "shares_within_0.3_eV_of_the_valence_band_top_percent": {"O 2p": 71, "Ni 3d": 22, "Y 4d": 3, "the rest": 3}, "shares_within_0.3_eV_of_the_conduction_band_bottom_percent": {"Ni 3d": 55, "Ba 5d": 16, "Y 4d": 13, "O 2p": 11, "the rest": 5}, "shares_of_the_highest_filled_state_percent": {"O 2p": 74, "Ni 3d": 21, "Y 4d": 2, "the rest": 3}, "shares_of_the_lowest_empty_state_percent": {"Ni 3d": 51, "Y 4d": 19, "Ba 5d": 18, "O 2p": 8, "the rest": 4}, "other_spins_edge_below_the_valence_band_top_eV": 0.05, "other_spins_edge_above_the_conduction_band_bottom_eV": 0.26, "top_and_bottom_have_opposite_spins": true}, "ground_state": {"method": "r²SCAN+U", "program": "our DFT code", "energy_above_hull_meV_per_atom": 0, "magnetic_order": "ferrimagnetic", "kind_of_order_is_decided_in_this_method": false}, "notes_on_the_results": {"notes": ["The highest energy at which Ba 5p holds most of the states is −11.00 eV, and the next band begins 5.70 eV above that.", "The remaining notes are on the crystal's structure and ground state.", "The magnetic order is undecided, since the lowest states are too close to rank with confidence.", "The gap depends on the order: in r²SCAN+U and on the same k-points, another state, with opposed spins and no net moment, has a gap that is 0.32 eV wider."]}, "run_times": {"this_property": ["Our DFT code, r²SCAN+U single point with density of states, 2 runs (38 atoms, 5×5×5 k-mesh, 11×11×11 k-mesh for the density of states, spin-polarised): 32 to 34 min each on 16 vCPUs (AMD EPYC).", "Of these, the runs added for the analysis of the shells (methods run: r²SCAN+U) used 8.5 vCPU-hours.", "Of these, the runs added for the analysis of the band edges (methods run: r²SCAN+U) used 9.2 vCPU-hours.", "A calculation may also rest on runs that weren't added for it."]}}